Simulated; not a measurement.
{"formula": "SnS", "space_group": "P2_12_12_1", "property": "lattice thermal conductivity", "of": {"temperature_K": 600}, "method": {"name": "the phonons' Boltzmann equation with three-phonon, four-phonon and isotope scattering, and wave-like tunnelling between branches, on forces from r²SCAN+rVV10", "program": "The DFT code, phono3py 4.13 and FourPhonon 1.3, with our own scripts for the force constants", "known_error": "In our tests near 300 K, some in PBEsol, crystals that were too anharmonic for this method or had imaginary modes came out at 0.3 to 4 times the measured value."}, "notes": ["An element's sites are numbered in the order in which the structure lists them.", "Wavevectors q are in the reciprocal axes of the conventional cell.", "The values leave out spin–orbit coupling.", "The remaining notes are on the crystal's structure and ground state.", "The gap in r²SCAN+rVV10 is typically 20 to 30% too narrow, by our tests."], "caution": "Some of these results are doubtful; see the notes after them.", "structure": {"cell": {"a": 5.95, "b": 6.033, "c": 11.292}, "sites": [["Sn", "4a", 0.2139, 0.0031, 0.0282], ["Sn", "4a", 0.2376, 0.4336, 0.7246], ["S", "4a", 0.146, 0.405, 0.9539], ["S", "4a", 0.163, 0.1452, 0.2512]], "relaxed_in": "r²SCAN+rVV10", "starting_structure": "a calculated one from the Alexandria database"}, "values": {"conductivity_W_per_m_K": null}, "ground_state": {"method": "r²SCAN+rVV10", "program": "dft", "energy_above_hull_meV_per_atom": 24, "magnetic_order": "none"}, "notes_on_the_results": {"notes": ["The conductivity isn't settled, since in displacements as large as thermal motion's at 600 K the cubic forces are 31.0% of the harmonic ones, and we trust force constants of the lattice at rest only up to 30%. Its phonons' widths are on average 6.3% of their frequencies. The fitted force constants give no imaginary phonon.", "The solution itself came to 0.76 W/(m K), as a mean over directions. That and the figures below may be far off, and count as no values. In our tests, crystals that were too anharmonic mostly came out at 0.4 to 0.9 times their measured conductivities, but CuI at 4 times. The force constants were fitted to the forces in 86 randomly displaced supercells, with Born charges found by perturbation theory with r²SCAN.", "By direction, the solution came to 0.89 W/(m K) along a, 0.68 along b and 0.71 along c.", "The heat capacity is 1.61 MJ/(m³ K). In displacements as large as classical thermal motion's, the cubic forces are 31% of the harmonic ones. The strongest bonds set that figure, which says little of a loosely held atom. Over all the modes, most of which carry little heat, the phonons' widths are on average 6.3% of their frequencies. Four-phonon collisions make 13% of the scattering of those that carry the heat.", "Half of the heat is carried by phonons below 25 cm⁻¹, and nine tenths below 93, in a spectrum that reaches 300 and whose widest gap runs from 115 to 169. Half is carried by free paths of over 13 nm, in modes that hold 0.71% of the heat capacity. Half is carried by phonons that are faster than 1.6 km/s, and half by those that live longer than 7.3 ps. These medians follow whichever modes still carry the heat, so more scattering can raise them.", "By frequency, in steps of 20 cm⁻¹ from zero, the shares of the heat are 27, 47, 10, 5, 4, 2, 0, 0, 0 and 2%, with 3% above 200. By branch, counted from the lowest at each wavevector, the first 6 carry 29, 22, 24, 3, 3 and 1%, and the other 42 together 18%.", "These are the 8 modes with the largest shares of the heat on this mesh of 495 wavevectors, each with its number of equivalent wavevectors, its frequency, speed and lifetime, and their joint share: branch 3 at q = (1/11, 0, 0), ×2, 18 cm⁻¹, 3.5 km/s, 40 ps, 5.6%; branch 2 at q = (1/11, 1/9, 0), ×4, 17 cm⁻¹, 2.2 km/s, 23 ps, 2.7%; branch 3 at q = (1/11, 0, 1/5), ×4, 24 cm⁻¹, 2.9 km/s, 13 ps, 2.4%; branch 3 at q = (1/11, 1/9, 0), ×4, 22 cm⁻¹, 2.5 km/s, 15 ps, 2.3%; branch 3 at q = (0, 1/9, 0), ×2, 20 cm⁻¹, 3.1 km/s, 16 ps, 2.3%; branch 2 at q = (1/11, 1/9, 1/5), ×8, 20 cm⁻¹, 1.9 km/s, 13 ps, 1.9%; branch 2 at q = (1/11, 0, 0), ×2, 9 cm⁻¹, 1.8 km/s, 50 ps, 1.8%; branch 3 at q = (1/11, 1/9, 1/5), ×8, 27 cm⁻¹, 2.3 km/s, 7.8 ps, 1.7%. The modes nearest Γ also stand for the longer waves that the mesh misses, so their shares, and those of the lowest frequencies, depend on the mesh.", "It would be 11% higher without four-phonon scattering, the same with one isotope of each element, and the same by relaxation times. Tunnelling between modes gives 27% of it, or 0.20 W/(m K), which is left out of the shares of the heat above. Our own correction for the longest sound waves, which phono3py's mesh samples poorly, gives 10% of the conductivity. In grains of 100 nm, whose walls scatter every phonon, it is 0.66 W/(m K), or 87% as much. That includes 0.20 W/(m K) of tunnelling, which was calculated again with the walls' scattering added to the modes' widths. Of the heat in those grains, tunnelling aside, half is carried below 29 cm⁻¹ and nine tenths below 99, and the lowest three branches carry 69%. With tunnelling, the conductivity within such a grain is 0.73 W/(m K) along a, 0.61 along b and 0.64 along c. Tunnelling isn't calculated again for the mean values without four-phonon scattering and with one isotope of each element, but is held at 0.20 W/(m K).", "By the fitted force constants, the lowest optical mode at Γ is 45 cm⁻¹, moving the atoms mostly along b, with 85% of its kinetic energy on Sn (66% on Sn2 and 18% on Sn1) and 15% on S (15% on S2); and the lowest mode of the waves that double the cell, at q = (0, 0, 1/2), is 25 cm⁻¹, with 81% of its kinetic energy on Sn (41% on Sn1 and 40% on Sn2) and 19% on S (10% on S1). Under 40 cm⁻¹ the fit can be off by tens of cm⁻¹, and can hide a weak instability. A mode can be low because its atoms are heavy, so these shares needn't show which atom is held most loosely.", "At 600 K its phonons are strongly damped. Heat then also shifts their frequencies, which is left out, and can change the value by a third or more.", "A separate calculation of its harmonic spectrum, by frozen waves, found no imaginary mode at its own wavevectors.", "The remaining notes are on the crystal's structure and ground state.", "The crystal lies 24 meV per atom above another structure of this formula, a measured one (COD 8104281) in space group Pnma."]}, "run_times": {"this_property": ["Drawing of randomly displaced supercells: 2 s on 4 vCPUs (AMD EPYC).", "r²SCAN+rVV10 single point, 90 runs: from 7 s (48 atoms, 2×2×2 k-mesh) to 77 s (80 atoms, 2×2×2 k-mesh) on 16 vCPUs, summing to 25 min.", "r²SCAN DFPT permittivity and Born charges with their ground state (16 atoms, 48 k-points, 256-point k-mesh for the density and further k-points of its own for the field's response): 2.9 min on 16 vCPUs (Intel Xeon).", "phono3py and FourPhonon, phonon Boltzmann transport with three-phonon scattering and randomly sampled four-phonon processes, after a fit of force constants to given forces (16 atoms, 495 three-phonon q-points): 3.6 min on 16 vCPUs (Intel Xeon).", "Together these used 8.4 vCPU-hours."]}}